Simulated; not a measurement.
{"formula": "KTcO4", "space_group": "I4_1/a", "property": "point defect", "of": {"defect": "interstitial H"}, "method": {"name": "DD-RSH-CAM supercell at one k-point, with the atoms held where r²SCAN left them after a search in PBEsol, and corrected for its size", "program": "VASP 6.6.1, with our DFT code for the band gap and the permittivities, and pydefect 0.10.1 for the correction"}, "notes": ["Charges from +1 to −1 were calculated, in a supercell of 60 atoms whose images lie 10.9 Å apart. There, at one mean-value k-point, away from Γ, VASP relaxed ten defect structures with PBEsol, and then, with r²SCAN, the best at each charge that the defect held. A relaxation stops, often at its first step in the second functional, once it is predicted to gain under 4 meV more in the first or 8 meV in the second, and that gain is counted. One that runs out of steps may have up to 50 meV left. The size correction (after Kumagai and Oba) uses a static permittivity of 4.8 to 5.6 by axis.", "VASP then ran DD-RSH-CAM on four of the defect's structures and on the perfect cell, with the atoms held. Those are the states that were stable in r²SCAN or might become so, and the hybrid hasn't tested any other charge. The valence-band top is the perfect cell's highest level, moved by r²SCAN's step from its k-point to the true top, and the gap of 7.1 eV is DD-RSH-CAM's by our DFT code. DD-RSH-CAM's share of exact exchange falls from 100% at short range to 37% at long range, which is the inverse of the crystal's electronic permittivity, and is half way between at 0.4 Å. Where a band edge is made of d levels whose shell isn't full, DD-RSH-CAM's gap can be far too wide: by 1 to 3 eV in the monoxides from MnO to NiO (Liu et al., 2020, J. Phys.: Condens. Matter 32, 015502). In our tests it is 0.7 eV too wide in TiO₂, whose shell is empty, and in LiCoO₂, whose cobalt has no moment, it is 6.5 eV where HSE06 gives 4.2.", "Only its likeliest places were calculated, so a lower one may have been missed. Only the nearest neighbours are listed, so longer bonds may be left out.", "The remaining notes are on the crystal's structure and ground state.", "The gap in r²SCAN is typically 20 to 30% too narrow, by our tests."], "caution": "Some of these results are doubtful; see the notes after them.", "structure": {"origin_choice": 2, "cell": {"a": 5.657, "c": 12.62}, "sites": [["K", "4a", 0, 0.25, 0.125], ["Tc", "4b", 0, 0.25, 0.625], ["O", "16f", 0.1198, 0.0314, 0.7024]], "relaxed_in": "r²SCAN", "starting_structure": "a calculated one from the Materials Project"}, "values": {"host_band_gap_eV": 7.12, "stable_charges": [1, 0], "transition_levels": [{"charges": "+1/0", "above_valence_band_eV": 4.29, "below_conduction_band_eV": 2.83}]}, "ground_state": {"method": "r²SCAN", "program": "our DFT code", "energy_above_hull_meV_per_atom": 0, "magnetic_order": "none"}, "notes_on_the_results": {"notes": ["As the Fermi level rises through the gap, the defect's charge goes from +1 to 0. (+1/0) lies 4.29 eV above the valence-band top and 2.83 eV below the conduction-band bottom. No negative state was found to be stable in the gap (though the crossing (0/−1) lies only 0.47 eV inside the conduction band).", "Counting from the valence-band top, the study from r²SCAN's energies, in HSE06's gap of 4.8 eV, has (+1/0) at 3.25 eV. That puts (+1/0) 1.52 eV below HSE06's conduction-band bottom.", "At a charge of +1, it has 1 O at 1.08 Å. At a charge of 0, with one unpaired electron and 68% of the atoms' spin on one Tc, it has 1 O at 1.00 Å.", "At a charge of −1, DD-RSH-CAM leaves a force of 3.5 eV/Å, net of any in the perfect cell, on an atom of a localised state that misses being stable by 0.47 eV, so that state might gain up to some tenths of an eV by relaxing.", "In r²SCAN the lowest state at a charge of −1 came from the proton's own structure, and lies 0.09 eV below the best from the other starting structures. From +1 to that state the H stays bonded to O, and the highest filled orbital then has its largest share, 35%, on one Tc.", "The remaining notes are on the crystal's structure and ground state.", "Learned potentials relaxed some other structures of this formula and put them higher, and DFT didn't calculate them, so one may still be lower."], "on_the_method": {"known_error": "This sort of defect wasn't checked systematically, but donors' levels deeper than 0.1 eV were 0.4 eV from measured ones on average, and anion vacancies' 0.2 eV."}}, "run_times": {"this_property": ["Our DFT code, r²SCAN DFPT permittivity and Born charges with their ground state (12 atoms, 4×4×4 k-mesh, further k-points of its own for the field's response): 9 s on 16 vCPUs (AMD EPYC).", "Our DFT code, RPA@r²SCAN dielectric matrix at one q-point with its ground state (12 atoms, 4 k-points, 842 empty bands, 150 eV screening cutoff): 17 s on 16 vCPUs (Intel Xeon).", "Our DFT code, DD-RSH-CAM single point (12 atoms, 32 k-points): 22 s on 16 vCPUs (Intel Xeon).", "Our DFT code, r²SCAN single point (12 atoms, 4×4×4 k-mesh): 7 s on 4 vCPUs (AMD EPYC).", "Our DFT code, HSE06 single point (12 atoms, 32 k-points): 39 s on 16 vCPUs (AMD EPYC).", "Our DFT code, r²SCAN single point with band energies (12 atoms, 5×5×5 k-mesh, bands at 4 k-points): 7 s on 4 vCPUs (AMD EPYC).", "Our DFT code, r²SCAN DFPT Γ-point phonons, permittivity and Born charges with their ground state (12 atoms, 4×4×4 k-mesh, further k-points of its own for the field's response): 20 s on 16 vCPUs (AMD EPYC).", "pydefect, finite-size charge corrections, 14 runs: 2 to 3 s each on 4 vCPUs, summing to 30 s.", "Its runs, timed or not, include those on the perfect crystal, and the semilocal search for the defect's structures."]}}